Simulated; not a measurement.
{"formula": "Na3Cr2H9", "space_group": "P-3m1", "property": "band gap", "method": {"name": "HSE06, without phonons or spin–orbit coupling", "program": "dft", "known_error": "In our tests on 44 magnetic insulators of 3d metals, HSE06 missed the measured gap, mostly an edge of absorption, by 0.7 eV on average, and was usually too wide."}, "notes": ["HSE06 can open a false gap in a magnetic chalcogenide, pnictide or intermetallic compound of V, Cr, Fe, Co or Ni that is really a metal, or make a real gap far too wide: in one of our tests three times the measured one.", "Excitations within a partly filled d shell can absorb light far below this gap.", "The remaining notes are on the crystal's structure and ground state.", "r²SCAN can choose the wrong magnetic order, or give one to a crystal that really has none."], "values": {"band_gap_eV": 4.74, "gap_type": "indirect", "valence_top_at": "Γ", "conduction_bottom_at": "H", "least_direct_gap_eV": 5.02, "least_direct_gap_at": "H"}, "structure": {"cell": {"a": 5.138, "c": 6.403}, "sites": [["Na", "1a", 0, 0, 0], ["Na", "2d", "1/3", "2/3", 0.3679], ["Cr", "2d", "1/3", "2/3", 0.8522], ["H", "3e", 0.5, 0, 0], ["H", "6i", 0.1843, 0.8157, 0.6952]], "relaxed_in": "r²SCAN", "starting_structure": "a calculated one from the Alexandria database"}, "ground_state": {"method": "r²SCAN", "program": "dft", "energy_above_hull_meV_per_atom": 3, "band_gap_eV": 3.36, "magnetic_order": "antiferromagnetic"}, "run_times": {"this_property": ["HSE06 single point with band energies (14 atoms, 36 k-points, bands at 4 k-points, spin-polarised): 22 s on 16 vCPUs (AMD EPYC)."]}}